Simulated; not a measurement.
{"formula": "Ti5NiRh4", "space_group": "P4/mmm", "property": "Bader charges", "method": {"name": "r²SCAN, with Bader's analysis of the density", "program": "our DFT code", "known_error": "In our tests on over 100 crystals, our DFT code's and VASP's mean charges of an element differed by 0.01 e in the median, and by about 0.3 e at most, in perchlorates, where our DFT code's match a calculation with all the electrons."}, "notes": ["Sites are numbered by element in the order of the structure's list, and are given only where an element's atoms differ by 0.05 e or more.", "A Bader charge is not an oxidation state: in a salt it's usually smaller, and in an alloy it also counts how the atoms share the space.", "Our own script averages the atoms' charges, and gives any maximum of the density on a bond between two like atoms of a non-metal or metalloid to those atoms.", "Electrons between the atoms, as in an electride, count as an atom's unless the density has a maximum there.", "The remaining notes are on the crystal's structure and ground state.", "r²SCAN can give a metal moments that are too large, or that the real one lacks, and can choose the wrong order."], "caution": "The crystal's structure or ground state is in some doubt; see the notes after the results.", "values": {"mean_charges_e": {"Ti": 1.41, "Ni": -1.19, "Rh": -1.47}, "charges_of_unlike_sites_e": {"Ti1": 1.45, "Ti2": 1.45, "Ti3": 1.36}, "mean_basin_volumes_Å3": {"Ti": 9.7, "Ni": 16.5, "Rh": 20.0}}, "structure": {"cell": {"a": 3.139, "c": 14.699}, "sites": [["Ti", "1a", 0, 0, 0], ["Ti", "2g", 0, 0, 0.2031], ["Ti", "2g", 0, 0, 0.4052], ["Ni", "1d", 0.5, 0.5, 0.5], ["Rh", "2h", 0.5, 0.5, 0.1011], ["Rh", "2h", 0.5, 0.5, 0.3045]], "relaxed_in": "r²SCAN", "starting_structure": "a calculated one from the Alexandria database"}, "ground_state": {"method": "r²SCAN", "program": "our DFT code", "energy_above_hull_meV_per_atom": 50, "magnetic_order": "antiferromagnetic", "kind_of_order_is_decided_in_this_method": false}, "notes_on_the_results": {"notes": ["The remaining notes are on the crystal's structure and ground state.", "Started from a learned potential's guess instead, DFT relaxes the crystal into another form, with space group P4/mmm and 14.47 Å³ per atom, which is 12 meV per atom lower, and which the energy above the hull doesn't count."]}, "run_times": {"this_property": ["Our DFT code, r²SCAN single point with Bader charges (20 atoms, 324 k-points, spin-polarised): 69 s on 16 vCPUs (AMD EPYC)."]}}